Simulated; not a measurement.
{"formula": "MgF2", "space_group": "P4_2/mnm", "property": "relaxed structure and ground state", "method": {"name": "vdW-DF3-opt2", "program": "VASP 6.6.1", "in_general": "The crystal is relaxed with density functional theory in VASP, a plane-wave PAW code, using vdW-DF3-opt2, a nonlocal van der Waals functional, with spin. DFT starts from a learned potential's guess (PET-MAD or PET-OMat) where that lies near the starting structure, and from the starting structure too where the guess goes far. A few collinear magnetic orders are tried wherever a moment survives, and the relaxation keeps the starting symmetry unless such an order lowers it. All this is at 0 K, for perfectly ordered crystals, without zero-point energy, spin–orbit coupling or a Hubbard U. VASP gives the energies, forces and stresses, and our own optimiser moves the atoms and the cell, with the stress corrected for the finite cutoff."}, "structure": {"cell": {"a": 4.649, "c": 3.069}, "sites": [["Mg", "2a", 0, 0, 0], ["F", "4f", 0.303, 0.303, 0]], "relaxed_in": "vdW-DF3-opt2", "starting_structure": "a measured one from the Crystallography Open Database", "before_relaxation": {"space_group": "P4_2/mnm", "cell": {"a": 4.625, "c": 3.052}, "sites": [["Mg", "2a", 0, 0, 0], ["F", "4f", 0.303, 0.303, 0]]}}, "values": {"volume_Å3_per_atom": 11.05, "density_g_per_cm3": 3.12, "formation_energy_eV_per_atom": -3.709, "band_gap_eV": 6.93, "least_direct_gap_eV": 6.93, "magnetic_order": "none"}, "measured": ["Measured at an unlisted temperature: a = 4.625 Å and c = 3.052 Å (Baur, Acta Crystallographica, 1956; COD 9007434). The relaxed volume is 1.6% larger. In the measured cell, the relaxed fractional coordinates put every atom within 0.01 Å of its measured place."], "notes_on_the_results": {"notes": ["Relaxed MgF₂: space group P4_2/mnm, 6 atoms in the primitive cell, 11.05 Å³ per atom, 3.12 g/cm³", "Neighbours: Mg has 6 F (2 at 1.99 and 4 at 2.01 Å) [MgF₆ octahedron, angles 80 to 100°]. F has 3 Mg (1 at 1.99 and 2 at 2.01 Å). The shortest Mg–Mg distance is 3.07 Å.", "Formation energy: −3.709 eV per atom, from hcp Mg (space group P6_3/mmc) and F₂ molecules.", "Magnetism: no moments survive from a start with parallel spins.", "Band gap (vdW-DF3-opt2): 6.93 eV, direct, at Γ."]}, "run_times": {"this_calculation": ["VASP, vdW-DF3-opt2 single point, 2 runs (6 atoms): 20 s (72 k-points, spin-polarised, light settings) and 22 s (300 k-points) on 16 vCPUs (AMD EPYC).", "The learned potential PET-OMat, finite-difference Hessian to precondition DFT's relaxation (6 atoms): 7 s on 4 vCPUs (Intel Xeon).", "VASP, vdW-DF3-opt2 relaxation (6 atoms, 72 k-points, 3 steps): 33 s on 16 vCPUs (AMD EPYC).", "VASP, vdW-DF3-opt2 single point with band energies (6 atoms, 128 k-points, bands at 111 k-points): 47 s on 16 vCPUs (AMD EPYC).", "Together these used 33 vCPU-minutes."]}}